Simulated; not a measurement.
{"formula": "Ra2LaAg5S6", "space_group": "C2/m", "property": "electric field gradients and quadrupole couplings", "method": {"name": "r²SCAN+rVV10", "program": "dft", "known_error": "In our tests on 74 crystals, 83 quadrupole couplings of various elements lay typically 10% from the measured ones, and within 25% four times in five, though small ones can be far off."}, "notes": ["The gradients are for atoms at rest. Vzz is the tensor's principal value of largest size. A coupling is the size of eQVzz/h, for the isotope's tabulated quadrupole moment Q (Stone, IAEA, INDC(NDS)-0833, 2021). A site's number counts its element's sites in the structure's order.", "We haven't compared a gradient at Ra with measurement, so the known error doesn't cover it.", "The values leave out spin–orbit coupling.", "The remaining notes are on the crystal's structure and ground state.", "Nearly all the compounds of Ra from which the hull is built are copies of like elements' compounds, so a missing competing phase is likelier than usual.", "r²SCAN+rVV10 puts Cu's and Ag's filled d levels too high, so such a compound's gap is typically 0.6 to 1.1 eV too narrow, and can close."], "caution": "Some of these results are doubtful; see the notes after them.", "structure": {"cell": {"a": 14.051, "b": 4.318, "c": 11.159, "beta": 93.17}, "sites": [["Ag", "2a", 0, 0, 0], ["Ag", "4i", 0.0252, 0, 0.2537], ["Ag", "4i", 0.3633, 0, 0.0358], ["Ra", "4i", 0.2477, 0, 0.7152], ["La", "2d", 0, 0.5, 0.5], ["S", "4i", 0.1318, 0, 0.4492], ["S", "4i", 0.1598, 0, 0.0907], ["S", "4i", 0.4231, 0, 0.2551]], "relaxed_in": "r²SCAN+rVV10", "starting_structure": "a guess, made by putting other elements into another crystal's structure, with its cell estimated from like compounds, by learned potentials and a fit to DFT's volumes"}, "values": {"sites": {"Ag1": {"Vzz_1e21_V_per_m2": -14.6, "asymmetry": 0.19}, "Ag2": {"Vzz_1e21_V_per_m2": 1.18, "asymmetry": 0.69}, "Ag3": {"Vzz_1e21_V_per_m2": 11.3, "asymmetry": 0.05}, "Ra": {"Vzz_1e21_V_per_m2": 5.45, "asymmetry": 0.05}, "La": {"Vzz_1e21_V_per_m2": 4.29, "asymmetry": 0.93, "Vzz_axis": "at 62° to its shortest bond (to S)", "isotope": "139La", "quadrupole_coupling_size_MHz": 21.4, "highest_NQR_line_MHz": 4.16}, "S1": {"Vzz_1e21_V_per_m2": 4.34, "asymmetry": 0.17, "isotope": "33S", "quadrupole_coupling_size_MHz": 7.29, "highest_NQR_line_MHz": 3.66}, "S2": {"Vzz_1e21_V_per_m2": 4.23, "asymmetry": 0.16, "isotope": "33S", "quadrupole_coupling_size_MHz": 7.1, "highest_NQR_line_MHz": 3.57}, "S3": {"Vzz_1e21_V_per_m2": -2.01, "asymmetry": 0.89, "isotope": "33S", "quadrupole_coupling_size_MHz": 3.38, "highest_NQR_line_MHz": 1.9}}}, "ground_state": {"method": "r²SCAN+rVV10", "program": "dft", "energy_above_hull_meV_per_atom": 0, "magnetic_order": "none"}, "notes_on_the_results": {"notes": ["Where the asymmetry is near 1, Vzz's sign and axis say little."]}, "run_times": {"this_property": ["r²SCAN+rVV10 single point with electric field gradients (14 atoms, 120 k-points): 44 s on 16 vCPUs (Intel Xeon)."]}}